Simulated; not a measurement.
{"formula": "BaLaCuTe3", "space_group": "P2_1/m", "property": "effective masses", "method": {"name": "r²SCAN+rVV10 without spin–orbit coupling or phonons, as the bare bands' conductivity masses, averaged over each edge's carriers at 300 K", "program": "The DFT code and BoltzTraP2 26.3.1", "known_error": "In our tests against HSE06 with spin–orbit coupling, r²SCAN's mean masses were 8% off for the electrons of 12 semiconductors and 13% off for the holes of nine, which were mostly too light."}, "notes": ["A carrier's mass is the harmonic mean over directions.", "The distance to the next band is the least at one k-point, among the states within 0.1 eV of the edge.", "Spin–orbit coupling on its heavy atoms can change the masses markedly.", "The remaining notes are on the crystal's structure and ground state.", "r²SCAN+rVV10 puts Cu's and Ag's filled d levels too high, so such a compound's gap is typically 0.6 to 1.1 eV too narrow, and can close."], "values": {"electron_mass_mₑ": 0.5, "electron_masses_by_direction_mₑ": {"along b": 0.31, "at 3° from a": 0.4, "at 3° from the normal to the ab plane": 3.3}, "electron_density_of_states_mass_mₑ": 0.7, "effective_density_of_conduction_states_at_300_K_per_cm3": 1.5e+19, "conduction_bottom_at": "Γ", "distance_to_the_next_conduction_band_eV": 0.41, "hole_mass_mₑ": 1.1, "hole_masses_by_direction_mₑ": {"along b": 0.4, "at 6° from [101]": 5.2, "at 4° from [10−1]": 23}, "hole_density_of_states_mass_mₑ": 3.0, "effective_density_of_valence_states_at_300_K_per_cm3": 1.3e+20, "valence_top_at": "Γ", "distance_to_the_next_valence_band_eV": 0.01}, "structure": {"cell": {"a": 9.618, "b": 4.508, "c": 9.846, "beta": 102.8}, "sites": [["Ba", "2e", 0.1793, 0.25, 0.2421], ["La", "2e", 0.6716, 0.25, 0.1656], ["Cu", "2e", 0.0811, 0.25, 0.5901], ["Te", "2e", 0.1022, 0.25, 0.864], ["Te", "2e", 0.5647, 0.25, 0.8255], ["Te", "2e", 0.8009, 0.25, 0.4869]], "relaxed_in": "r²SCAN+rVV10", "starting_structure": "a calculated one from the Alexandria database"}, "ground_state": {"method": "r²SCAN+rVV10", "program": "dft", "energy_above_hull_meV_per_atom": 32, "magnetic_order": "none"}, "notes_on_the_results": {"notes": ["The remaining notes are on the crystal's structure and ground state.", "The crystal lies 32 meV per atom above another structure of this formula, a measured one (COD 1522269) in space group Pnma."]}, "run_times": {"this_property": ["r²SCAN+rVV10 single point with band energies, 6 runs (12 atoms, 60 k-points): from 11 s (bands at 46 k-points) to 37 s (bands at 320 k-points) on 16 vCPUs (AMD EPYC), summing to 2.4 min.", "BoltzTraP2, band interpolation and Boltzmann transport (12 atoms, 5 bands, 680 irreducible k-points): 22 s on 4 vCPUs (AMD EPYC).", "Together these used 39 vCPU-minutes."]}}